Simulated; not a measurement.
{"formula": "LaCuOSe", "space_group": "P4/nmm", "property": "point defect", "of": {"defect": "Cu vacancy"}, "method": {"name": "r²SCAN supercell at one k-point, searched from several starting structures in PBEsol, corrected for its size, and set against HSE06's band edges", "program": "VASP 6.6.1, with our DFT code for the band edges and the permittivity, and pydefect 0.10.1 for the correction", "known_error": "This sort of defect wasn't checked systematically, but donors' levels deeper than 0.1 eV were 0.4 eV from measured ones on average, and anion vacancies' 0.6 eV; formation energies were 0.5 eV off for Schottky and Frenkel pairs, nearly all in halides, and a like calculation of neutral oxygen vacancies was 0.8 eV off."}, "notes": ["Charges from +1 to −1 were calculated, in a supercell of 64 atoms whose images lie 11.5 Å apart. There, at one mean-value k-point, away from Γ, VASP relaxed seven defect structures with PBEsol, and then, with r²SCAN, the best at each charge that the defect held. A relaxation stops, often at its first step in the second functional, once it is predicted to gain under 4 meV more in the first or 8 meV in the second, and that gain is counted. One that runs out of steps may have up to 50 meV left. The size correction (after Kumagai and Oba) uses a static permittivity of 17 to 21 by axis.", "The remaining notes are on the crystal's structure and ground state.", "r²SCAN puts Cu's and Ag's filled d levels too high, so such a compound's gap is typically 0.6 to 1.1 eV too narrow, and can close."], "caution": "Some of these results are doubtful; see the notes after them.", "structure": {"origin_choice": 2, "cell": {"a": 4.057, "c": 8.815}, "sites": [["La", "2c", 0.25, 0.25, 0.3596], ["Cu", "2a", 0.75, 0.25, 0], ["O", "2b", 0.75, 0.25, 0.5], ["Se", "2c", 0.25, 0.25, 0.8331]], "relaxed_in": "r²SCAN", "starting_structure": "a measured one from the Crystallography Open Database"}, "values": {"host_band_gap_eV": 2.71, "stable_charges": [0, -1], "transition_levels": [{"charges": "0/-1", "above_valence_band_eV": 0.04, "below_conduction_band_eV": 2.68, "kind": "shallow acceptor"}], "formation_energy_with_fermi_level_at_valence_band_top_eV": {"0": 0.44, "-1": 0.47}, "formation_energy_with_fermi_level_in_mid_gap_eV": -0.88, "growth_for_these_energies": {"favours_the_defect": "most", "chemical_potentials_from_elements_at_0_K_eV": {"Cu": -0.25}, "in_equilibrium_with": ["solid CuSe from our own calculations", "solid La₄O₄Se₃ from the Materials Project"]}, "opposite_growth": {"chemical_potentials_from_elements_at_0_K_eV": {"Cu": 0.0}, "in_equilibrium_with": ["elemental Cu"], "adds_to_formation_energy_eV": 0.25}}, "ground_state": {"method": "r²SCAN", "program": "our DFT code", "energy_above_hull_meV_per_atom": 0, "magnetic_order": "none"}, "notes_on_the_results": {"notes": ["Aligned by the mean electrostatic potential, HSE06's valence-band top lies 0.59 eV below r²SCAN's, and its conduction-band bottom 0.26 eV above r²SCAN's, whose gap is 1.86 eV with the supercell's settings. Unless it is said below, a deep level stays put while those edges move, so its depth changes by that edge's shift.", "The level (0/−1) is shallow: no deeper state of its hole was found by a search that began in PBEsol, and a hydrogen-like model with a calculated band mass of 1 free-electron masses binds it by roughly 0.036 eV.", "At a charge of −1, its 4 nearest Se (at first 2.51 Å away) move about 0.05 Å outwards, and its 4 nearest Cu (at first 2.87 Å away) move by under 0.05 Å on average.", "Much of the conduction-band bottom lies on La, whose 4f levels r²SCAN misplaces, so the defect's levels are less sure than usual.", "O₂ is taken as no richer than at 1000 K and 1 bar, and all else is at 0 K. With the Fermi level less than 2.24 eV below the conduction-band bottom its energy is below zero, so it would form until it had pushed the Fermi level back.", "HSE06 often makes so wide a gap too narrow, by a few tenths of an eV or, in the widest, by over 2 eV, so levels may lie further from one edge or both than is given, and one just inside the true gap may be missed. The edges' error also passes into the formation energies of charged states, and of those with a shallow or localised carrier."]}, "run_times": {"this_property": ["Our DFT code, r²SCAN single point (8 atoms, 64 k-points): 8 s on 4 vCPUs (AMD EPYC).", "Our DFT code, HSE06 single point with band energies (8 atoms, 64 k-points, bands at 2 k-points): 39 s on 16 vCPUs (AMD EPYC).", "Our DFT code, r²SCAN single point with band energies (8 atoms, 128 k-points, bands at 4 k-points): 8 s on 4 vCPUs (AMD EPYC).", "Our DFT code, r²SCAN DFPT Γ-point phonons, permittivity and Born charges with their ground state (8 atoms, 100 k-points, further k-points of its own for the field's response): 32 s on 16 vCPUs (AMD EPYC).", "pydefect, finite-size charge corrections, 7 runs: 2 to 3 s each on 4 vCPUs (AMD EPYC), summing to 16 s.", "Its runs, timed or not, include those on the perfect crystal, and any on an element, but not those behind its hull of competing phases."]}}